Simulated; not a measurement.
{"formula": "NbZn4", "space_group": "Imma", "property": "plasma frequency and Fermi velocity", "method": {"name": "r²SCAN", "program": "The DFT code and BoltzTraP2 26.3.1", "known_error": "In our tests on 28 metals, its plasma frequencies missed the measured ones by 13% in the median and were mostly too high, most of all in the magnets Fe and FeSn, at 1.7 and 2.6 times the measured."}, "notes": ["BoltzTraP2 interpolated the bands from 249 irreducible k-points. The sums over the Fermi surface are at 300 K, without spin–orbit coupling. The plasma frequency is Drude's, unscreened. All electrons are taken to have one mean free path λ, which isn't calculated. Correlations that make electrons heavier are left out."], "values": {"plasma_frequency_eV": 3.37, "rms_fermi_velocity_1e5_m_per_s": 3.96, "resistivity_times_mean_free_path_1e-16_ohm_m2": 19.3, "lowest_plasma_frequency_eV": 2.73, "highest_plasma_frequency_eV": 3.95, "resistivity_times_mean_free_path_along_best_axis_1e-16_ohm_m2": 15.0, "resistivity_times_mean_free_path_along_worst_axis_1e-16_ohm_m2": 28.1}, "structure": {"cell": {"a": 4.103, "b": 5.582, "c": 12.924}, "sites": [["Nb", "4e", 0, 0.25, 0.3982], ["Zn", "4a", 0, 0, 0], ["Zn", "4e", 0, 0.25, 0.6125], ["Zn", "8h", 0, 0.008, 0.1992]], "relaxed_in": "r²SCAN", "starting_structure": "a calculated one from the Alexandria database"}, "ground_state": {"method": "r²SCAN", "program": "dft", "energy_above_hull_meV_per_atom": 69, "magnetic_order": "none"}, "notes_on_the_results": {"notes": ["The plasma frequency is 3.95 eV along b, 3.34 along a and 2.73 along c, with a root mean square of 3.37. On their own k-mesh, these sums have 0.41 states per eV and atom at the Fermi level.", "The resistivity times λ is 15.0 × 10⁻¹⁶ Ω m² along b, 18.7 along a and 28.1 along c, with a harmonic mean of 19.3."]}, "run_times": {"this_property": ["r²SCAN single point with band energies (10 atoms, 320 k-points, bands at 93 k-points): 20 s on 4 vCPUs (Intel Xeon).", "r²SCAN single point with band energies, 2 runs (10 atoms, 320 k-points): 11 s (bands at 249 k-points) and 14 s (bands at 320 k-points) on 16 vCPUs (AMD EPYC).", "BoltzTraP2, band interpolation and Boltzmann transport, 2 runs (10 atoms, 5 bands): 3 s (249 irreducible k-points) and 4 s (93 irreducible k-points) on 4 vCPUs (AMD EPYC).", "Together these used 8.5 vCPU-minutes."]}}